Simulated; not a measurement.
{"material": "amorphous SiO₂/largely crystalline HfO₂ with an oxide layer of 75% Ga and 25% C", "family": "dipole layers between amorphous silica and largely crystalline hafnia", "design": {"dopant": "C", "codopant": "Ga", "share": 75}, "added_cations_1e14_per_cm2": {"C": 1.81, "Ga": 5.44}, "method": "Learned potentials made this structure. NEP89 quenched the two films, and PET-MAD relaxed them, and then, with every mass set to 25 u, melted the middle of the stack at 5000 K, held it at 3200 K for 4.5 ps, cooled it to 1400 K in 9 ps and then to 100 K, and relaxed it. r²SCAN at 500 eV (PAW, Γ point, dipole correction) then relaxed it for up to 12 steps, towards 0.12 eV/Å. Atoms tagged 0 stayed where the potentials put them, and those tagged 2 moved as one body. The undoped stacks' and crystalline oxides' values were calculated beforehand in the DFT code, with the same PAW files. A threshold shift is the vacuum step of a blank, which is the same stack with a layer of HfO₂, less this stack's. In trials with C alone, no chain of bonds joined the silica to the hafnia in 12 of 16 cells. The shift of such a cell is that of two separate faces with the oxide between them, and not of a bonded gate stack. About half of the carbon was free CO₂.", "check_against_measurements": "This method missed its check: for six elements, differences between mean shifts were 0.32 V off, where 0.25 was allowed and predicting no change gives 0.44. That supports a large change's direction, and not its size. The other quantities are unchecked. No measured shift was compared for C. No measured shift was compared for Ga.", "limits": "There is no silicon channel, gate metal or fixed charge, and the layer was put at the interface by hand. The potentials have no explicit long-range electrostatics. PET-MAD's energies favour large dipoles more than r²SCAN's do, so it probably exaggerates differences between layers. The slab's free faces can set its gap. The melt's height is fixed by an assumed volume for each oxide, which the added thickness mostly repeats.", "note": "This is one small glass. Its step scatters from glass to glass by 0.6 to 1.2 V, depending on the layer, so only the mean of many is a prediction. A state's shares are as the DFT code divides it among the atoms, and another division would give other shares.", "zero_of_the_shifts": "The blank only adds HfO₂ to HfO₂, which should shift nothing, yet its vacuum step lies 0.26 ± 0.05 V from that of the stack with no layer, for an unknown cause. So the zero of these shifts is unsure by about that much, and those from the blank were mostly more negative than the measured ones.", "threshold_shift_of_all_cells_V": {"mean": 0.051, "standard_error": 0.082, "cells": 126, "mean_from_the_stack_with_no_layer": 0.314}, "r2SCAN": {"vacuum_step_hafnia_less_silica_eV": -1.096, "slab_gap_eV": 3.55, "highest_filled_state_shares": {"O": 0.94, "Si": 0.0, "Hf": 0.06, "C": 0.0, "Ga": 0.0}, "lowest_empty_state_shares": {"O": 0.51, "Si": 0.04, "Hf": 0.08, "C": 0.01, "Ga": 0.36}, "threshold_shift_V": 0.128, "largest_force_left_eV_per_angstrom": 0.064, "dopants": {"C": {"effective_coordination_number": 2.97, "oxygen_bond_angstrom": 1.283, "share_of_its_oxygens_on_Si": 0.0, "share_of_its_oxygens_on_Hf": 0.67}, "Ga": {"effective_coordination_number": 3.95, "oxygen_bond_angstrom": 1.851, "share_of_its_oxygens_on_Si": 0.33, "share_of_its_oxygens_on_Hf": 0.44}}, "Si_O_Si_bridges": 45, "oxygens_on_one_Si": 6, "O_O_bonds": 0}, "structure_from_the_learned_potentials": {"cell_angstrom": [10.5, 10.5, 29.0], "elements": "O O O Si O O Si O O Si Si Si O O Si Si O Si O Si O Si Si Si O O Si O Si O O O Si Si O O Si O O Si O O Si O O O O O O O O O O Si O Si Si O O Si O O O O O O O O Si O O O O Hf Hf O O O O O O O O Hf Hf O O Hf O O O Hf O O O O Hf Hf O O O O Hf O Hf O O O Hf O Hf Hf O O O O O Hf Hf Hf O O O Hf Hf O O Hf O Hf O O O Hf O Hf O O O O Hf O Hf O O O C Ga Ga O O O Ga O O O Ga O O O Ga C Ga O O", "tags": "011011110011110001000010000011011101011110111101000011001110011110001010212112212221211212111111112222111222212212111221122122111222221121122211111111111111111111111", "positions_angstrom": [[9.99, 1.163, 5.329], [6.682, 1.307, 10.664], [4.077, 8.276, 13.098], [6.334, 0.602, 7.119], [10.167, 8.268, 9.285], [9.472, 3.946, 14.762], [0.442, 3.42, 14.129], [0.476, 9.422, 11.34], [8.33, 4.993, 7.821], [7.31, 4.896, 9.085], [0.066, 1.846, 9.284], [4.198, 8.54, 9.757], [8.303, 9.681, 10.613], [0.337, 2.986, 10.41], [10.016, 8.405, 7.709], [2.273, 7.023, 6.939], [2.165, 5.665, 6.041], [7.774, 6.581, 11.662], [5.89, 4.426, 8.405], [10.462, 2.546, 6.118], [2.137, 4.033, 8.11], [7.879, 7.685, 5.895], [4.044, 4.225, 11.52], [8.198, 4.75, 6.204], [9.816, 9.944, 7.208], [5.176, 10.099, 6.567], [4.969, 8.501, 6.789], [7.59, 0.715, 6.1], [6.84, 2.801, 11.258], [7.403, 6.174, 10.096], [8.616, 7.689, 7.333], [5.345, 3.32, 11.598], [1.186, 3.963, 11.37], [9.625, 8.762, 10.724], [2.608, 6.528, 8.464], [7.61, 3.685, 10.13], [9.007, 10.452, 5.883], [8.266, 5.524, 12.754], [3.869, 4.705, 9.985], [7.756, 0.47, 9.827], [2.775, 10.421, 11.881], [3.49, 7.952, 6.344], [4.764, 7.004, 12.14], [9.067, 7.568, 11.628], [9.079, 1.325, 9.55], [9.843, 1.325, 16.678], [8.546, 9.016, 5.132], [1.396, 5.275, 10.425], [6.987, 0.029, 8.484], [0.841, 7.789, 6.988], [8.214, 6.169, 5.362], [1.482, 3.083, 5.757], [4.133, 7.207, 10.669], [4.263, 9.88, 12.258], [6.249, 7.796, 6.051], [5.566, 3.624, 7.006], [2.509, 5.143, 9.251], [6.354, 7.225, 12.204], [1.229, 0.752, 9.63], [2.477, 4.132, 6.525], [10.492, 2.224, 7.701], [7.62, 2.716, 12.615], [4.969, 9.533, 10.827], [2.693, 9.156, 9.6], [4.253, 5.52, 12.539], [5.664, 2.043, 7.319], [4.088, 3.887, 6.378], [4.992, 8.235, 8.377], [1.778, 10.082, 10.61], [6.736, 4.058, 5.958], [2.671, 3.405, 11.827], [9.41, 3.754, 5.774], [3.515, 0.413, 21.854], [8.719, 0.178, 19.609], [2.103, 5.67, 22.339], [5.16, 7.729, 15.97], [2.343, 8.675, 20.049], [8.724, 2.171, 23.819], [8.726, 9.167, 23.82], [7.692, 1.473, 15.075], [0.988, 0.42, 22.054], [6.239, 3.922, 22.054], [0.666, 9.171, 23.866], [3.449, 4.042, 19.643], [10.019, 0.42, 23.446], [1.203, 0.076, 18.415], [6.466, 5.364, 17.02], [2.104, 9.17, 22.34], [0.551, 4.044, 17.974], [8.724, 5.672, 23.821], [0.968, 7.024, 17.598], [1.563, 5.206, 16.538], [1.873, 5.526, 20.229], [7.713, 10.246, 17.882], [7.203, 1.49, 20.087], [3.636, 7.882, 18.025], [0.78, 7.378, 19.556], [5.937, 9.209, 17.202], [8.767, 7.414, 21.862], [3.474, 9.168, 23.812], [8.767, 0.415, 21.863], [0.665, 2.171, 23.867], [0.66, 1.91, 17.863], [9.861, 5.924, 19.791], [4.63, 6.163, 17.352], [6.24, 0.422, 22.054], [3.514, 3.917, 21.856], [0.986, 3.92, 22.051], [4.767, 7.42, 23.441], [4.703, 1.81, 15.531], [7.355, 9.171, 22.347], [2.102, 2.171, 22.339], [7.265, 5.762, 20.342], [5.913, 2.17, 23.868], [4.575, 5.76, 19.445], [4.517, 2.428, 19.715], [4.161, 10.205, 15.941], [4.767, 0.419, 23.44], [10.019, 3.919, 23.445], [2.742, 9.711, 17.665], [2.072, 8.829, 15.848], [0.989, 7.419, 22.053], [6.24, 7.422, 22.056], [0.068, 4.028, 19.991], [4.767, 3.92, 23.44], [5.914, 5.67, 23.868], [6.168, 7.697, 18.53], [4.306, 7.751, 19.975], [3.228, 4.593, 17.641], [7.354, 2.171, 22.346], [3.472, 2.168, 23.81], [3.474, 5.671, 23.811], [0.667, 5.669, 23.866], [10.019, 7.419, 23.445], [0.216, 6.347, 15.158], [8.079, 7.246, 19.529], [3.516, 7.416, 21.855], [1.804, 2.806, 19.975], [9.833, 8.696, 19.425], [8.764, 3.918, 21.863], [7.354, 5.671, 22.348], [5.914, 9.172, 23.867], [5.343, 0.706, 20.083], [4.673, 10.387, 18.328], [9.848, 2.088, 19.427], [5.063, 9.313, 20.688], [3.892, 0.999, 16.047], [9.148, 5.735, 14.329], [8.573, 0.05, 16.156], [2.846, 1.276, 16.733], [7.57, 9.178, 20.304], [3.164, 6.207, 15.721], [0.342, 8.003, 16.051], [6.816, 9.781, 15.521], [8.341, 6.488, 17.519], [9.491, 9.051, 15.74], [6.081, 0.712, 14.634], [10.496, 1.94, 13.677], [1.549, 3.671, 15.251], [5.126, 0.318, 13.171], [8.714, 2.383, 13.937], [7.537, 6.008, 16.663], [3.544, 7.915, 15.088], [0.542, 4.372, 12.788], [7.709, 6.162, 15.407]]}, "structure_after_r2SCAN": {"cell_angstrom": [10.5, 10.5, 29.0], "elements": "O O O Si O O Si O O Si Si Si O O Si Si O Si O Si O Si Si Si O O Si O Si O O O Si Si O O Si O O Si O O Si O O O O O O O O O O Si O Si Si O O Si O O O O O O O O Si O O O O Hf Hf O O O O O O O O Hf Hf O O Hf O O O Hf O O O O Hf Hf O O O O Hf O Hf O O O Hf O Hf Hf O O O O O Hf Hf Hf O O O Hf Hf O O Hf O Hf O O O Hf O Hf O O O O Hf O Hf O O O C Ga Ga O O O Ga O O O Ga O O O Ga C Ga O O", "tags": "011011110011110001000010000011011101011110111101000011001110011110001010212112212221211212111111112222111222212212111221122122111222221121122211111111111111111111111", "positions_angstrom": [[9.99, 1.163, 5.329], [6.661, 1.306, 10.631], [3.99, 8.215, 13.026], [6.334, 0.602, 7.119], [10.131, 8.24, 9.286], [9.374, 3.667, 14.673], [0.344, 3.164, 14.034], [0.416, 9.378, 11.337], [8.33, 4.993, 7.821], [7.31, 4.896, 9.085], [0.066, 1.779, 9.257], [4.16, 8.484, 9.738], [8.253, 9.642, 10.621], [0.406, 2.906, 10.359], [10.016, 8.405, 7.709], [2.273, 7.023, 6.939], [2.165, 5.665, 6.041], [7.718, 6.548, 11.63], [5.89, 4.426, 8.405], [10.462, 2.546, 6.118], [2.137, 4.033, 8.11], [7.879, 7.685, 5.895], [4.064, 4.192, 11.505], [8.198, 4.75, 6.204], [9.816, 9.944, 7.208], [5.176, 10.099, 6.567], [4.969, 8.501, 6.789], [7.59, 0.715, 6.1], [6.875, 2.79, 11.237], [7.344, 6.19, 10.061], [8.616, 7.689, 7.333], [5.401, 3.349, 11.604], [1.218, 3.876, 11.342], [9.57, 8.714, 10.727], [2.608, 6.528, 8.464], [7.637, 3.68, 10.107], [9.007, 10.452, 5.883], [8.174, 5.391, 12.618], [3.872, 4.665, 9.968], [7.743, 0.445, 9.834], [2.691, 10.371, 11.834], [3.49, 7.952, 6.344], [4.738, 6.968, 12.112], [9.025, 7.514, 11.629], [9.081, 1.279, 9.561], [9.616, 0.985, 16.582], [8.546, 9.016, 5.132], [1.41, 5.227, 10.444], [6.987, 0.029, 8.484], [0.841, 7.789, 6.988], [8.214, 6.169, 5.362], [1.482, 3.083, 5.757], [4.155, 7.135, 10.619], [4.164, 9.817, 12.213], [6.249, 7.796, 6.051], [5.566, 3.624, 7.006], [2.512, 5.134, 9.252], [6.323, 7.208, 12.206], [1.198, 0.644, 9.552], [2.477, 4.132, 6.525], [10.492, 2.224, 7.701], [7.714, 2.654, 12.548], [4.903, 9.494, 10.797], [2.636, 9.049, 9.592], [4.222, 5.492, 12.525], [5.664, 2.043, 7.319], [4.088, 3.887, 6.378], [4.992, 8.235, 8.377], [1.714, 9.998, 10.572], [6.736, 4.058, 5.958], [2.707, 3.35, 11.808], [9.41, 3.754, 5.774], [3.097, 0.186, 21.694], [8.364, -0.052, 19.475], [1.685, 5.443, 22.179], [4.925, 7.442, 15.832], [1.987, 8.406, 19.862], [8.306, 1.944, 23.658], [8.308, 8.94, 23.659], [7.544, 1.201, 14.977], [0.57, 0.194, 21.893], [5.821, 3.695, 21.894], [0.248, 8.944, 23.705], [3.087, 3.803, 19.514], [9.602, 0.193, 23.286], [0.99, -0.132, 18.317], [6.165, 5.094, 16.935], [1.686, 8.943, 22.179], [0.21, 3.815, 17.828], [8.307, 5.445, 23.661], [0.667, 6.821, 17.458], [1.282, 4.957, 16.424], [1.471, 5.281, 20.074], [7.443, 9.939, 17.722], [6.821, 1.246, 19.913], [3.343, 7.639, 17.866], [0.413, 7.157, 19.404], [5.665, 8.941, 17.046], [8.349, 7.188, 21.701], [3.056, 8.941, 23.652], [8.35, 0.189, 21.702], [0.247, 1.944, 23.706], [0.374, 1.668, 17.782], [9.475, 5.706, 19.628], [4.339, 5.904, 17.245], [5.822, 0.196, 21.893], [3.096, 3.69, 21.695], [0.568, 3.693, 21.891], [4.349, 7.193, 23.28], [4.554, 1.576, 15.543], [6.937, 8.944, 22.186], [1.684, 1.944, 22.178], [6.872, 5.543, 20.18], [5.495, 1.944, 23.707], [4.206, 5.518, 19.344], [4.123, 2.17, 19.601], [3.931, 9.961, 15.775], [4.349, 0.192, 23.279], [9.602, 3.693, 23.285], [2.46, 9.459, 17.501], [1.822, 8.588, 15.675], [0.571, 7.192, 21.892], [5.822, 7.195, 21.895], [-0.322, 3.815, 19.827], [4.349, 3.693, 23.28], [5.496, 5.443, 23.708], [5.817, 7.438, 18.401], [3.952, 7.514, 19.843], [2.92, 4.349, 17.523], [6.936, 1.944, 22.185], [3.054, 1.941, 23.649], [3.056, 5.444, 23.65], [0.249, 5.442, 23.705], [9.601, 7.192, 23.284], [0.004, 6.082, 15.024], [7.709, 7.017, 19.388], [3.098, 7.189, 21.694], [1.422, 2.574, 19.819], [9.49, 8.504, 19.32], [8.346, 3.692, 21.702], [6.936, 5.444, 22.187], [5.496, 8.946, 23.706], [4.973, 0.452, 19.924], [4.393, 10.112, 18.168], [9.492, 1.839, 19.284], [4.655, 9.082, 20.588], [3.688, 0.756, 15.951], [8.954, 5.428, 14.238], [8.348, -0.272, 16.025], [2.619, 1.023, 16.592], [7.162, 8.962, 20.144], [2.888, 5.976, 15.608], [0.11, 7.75, 15.862], [6.573, 9.501, 15.364], [8.004, 6.316, 17.347], [9.252, 8.768, 15.491], [5.9, 0.517, 14.599], [10.434, 1.673, 13.592], [1.421, 3.401, 15.185], [5.002, 0.306, 13.084], [8.65, 2.062, 13.897], [7.237, 5.707, 16.535], [3.309, 7.671, 14.978], [0.49, 4.163, 12.742], [7.452, 5.686, 15.279]]}, "run_times": ["melt and quench of 2 cells with the learned potential PET-MAD, 64 runs (165 atoms): 2,053 to 5,381 s each on 4 vCPUs (AMD EPYC, Intel Xeon).", "r²SCAN relaxation, 126 runs (165 atoms): 139 to 1,157 s each on 16 vCPUs (AMD EPYC, Intel Xeon).", "HSE06 single point, 4 runs (165 atoms): 400 to 751 s each on 16 vCPUs (AMD EPYC, Intel Xeon)."]}